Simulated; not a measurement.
{"formula": "Ag2ICl", "space_group": "I-42d", "property": "effective masses", "method": {"name": "r²SCAN+rVV10 without spin–orbit coupling or phonons, as the bare bands' conductivity masses, averaged over each edge's carriers at 300 K", "program": "The DFT code and BoltzTraP2 26.3.1", "known_error": "In our tests against HSE06 with spin–orbit coupling, r²SCAN's mean masses were 8% off for the electrons of 12 semiconductors and 13% off for the holes of nine, which were mostly too light."}, "notes": ["A carrier's mass is the harmonic mean over directions.", "The distance to the next band is the least at one k-point, among the states within 0.1 eV of the edge.", "Spin–orbit coupling on its heavy atoms can change the masses markedly.", "Spin–orbit coupling splits a degenerate valence top, and can make the holes' density-of-states mass lighter.", "The remaining notes are on the crystal's structure and ground state.", "r²SCAN+rVV10 puts Cu's and Ag's filled d levels too high, so such a compound's gap is typically 1 to 2 eV too narrow, and can close.", "With spin–orbit coupling a gap in r²SCAN+rVV10 is usually too narrow, so it needn't be nearer the real one than the gap without."], "structure": {"cell": {"a": 6.05, "c": 13.096}, "sites": [["Ag", "8d", 0.2828, 0.25, 0.125], ["I", "4a", 0, 0, 0], ["Cl", "4b", 0, 0, 0.5]], "relaxed_in": "r²SCAN+rVV10", "starting_structure": "a calculated one from the Open Quantum Materials Database"}, "values": {"electron_mass_mₑ": 0.25, "electron_density_of_states_mass_mₑ": 0.24, "effective_density_of_conduction_states_at_300_K_per_cm3": 3e+18, "conduction_bottom_at": "Γ", "distance_to_the_next_conduction_band_eV": 2.67, "hole_mass_mₑ": 1.5, "hole_masses_by_direction_mₑ": {"in the ab plane": 1.7, "along c": 1.3}, "hole_density_of_states_mass_mₑ": 2.6, "effective_density_of_valence_states_at_300_K_per_cm3": 1e+20, "valence_top_at": "Γ", "distance_to_the_next_valence_band_eV": 0.0}, "ground_state": {"method": "r²SCAN+rVV10", "program": "dft", "energy_above_hull_meV_per_atom": 58, "magnetic_order": "none"}, "notes_on_the_results": {"notes": ["Two bands meet at the valence top, to within 5 meV."]}, "run_times": {"this_property": ["r²SCAN+rVV10 single point with band energies (8 atoms, 36 k-points, bands at 27 k-points): 32 s on 4 vCPUs (Intel Xeon).", "r²SCAN+rVV10 single point with band energies, 5 runs (8 atoms, 36 k-points): from 9 s (bands at 107 k-points) to 25 s (bands at 320 k-points) on 16 vCPUs, summing to 87 s.", "BoltzTraP2, band interpolation and Boltzmann transport (8 atoms, 4 bands, 434 irreducible k-points): 11 s on 4 vCPUs (AMD EPYC).", "Together these used 26 vCPU-minutes."]}}